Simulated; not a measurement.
{"formula": "La3Rh2Cu2Ge2Si2", "space_group": "Immm", "property": "relaxed structure and formation energy", "method": {"name": "r²SCAN", "program": "dft", "known_error": "On alloys and other crystals with few anions or none in our tests, it missed measured formation enthalpies by 0.05 eV per atom and volumes by 1.5% on average. Its competing phases and elements may have used any of our builds. Put on one zero, their energies agreed within 0.13 meV per atom in nine of ten, but about one magnetic run in fifty ended in another state."}, "notes": ["A learned potential took the relaxation's first steps, and DFT finished it. No distortion of lower symmetry was looked for, except any that an order of spins or orbitals brings, so the crystal may be unstable against one.", "The hull is built from a list of measured and predicted phases of these elements, in the same method. Most of those were relaxed by a learned potential and then loosely by DFT, which in a few left the potential's cell as it was.", "In our tests the cohesive energies of 22 transition metals missed by 0.4 eV per atom on average, and a compound carries its elements' errors in proportion.", "The states at the Fermi level are averaged over about 0.1 eV.", "A label such as La1 counts that element's sites, in the structure's order.", "Our list of phases has no other structure of this formula, so none was compared."], "values": {"formation_energy_eV_per_atom": -0.904, "energy_above_hull_meV_per_atom": 15, "cohesive_energy_eV_per_atom": 5.23, "band_gap_eV": 0.0, "states_at_fermi_level_per_eV_per_atom": 0.54, "unenhanced_sommerfeld_coefficient_mJ_per_K2_per_mol_of_atoms": 1.27, "density_g_per_cm3": 7.26, "volume_Å3_per_atom": 19.76, "magnetic_order": "none", "dimensions_of_bonding": 3, "is_polar": false, "nearest_neighbours_Å": {"Cu–Ge": 2.41, "Cu–Si": 2.43, "Rh–Si": 2.44, "La–Ge": 3.18}, "neighbours": {"La1": "8 Ge at 3.23 Å and 4 Cu at 3.26 Å", "La2": "2 Ge at 3.18 Å, 4 Cu at 3.19 Å, 4 Si at 3.22 Å and 4 Rh (2 at 3.25 and 2 at 3.28 Å) [1 more Si at 3.75 Å]", "Rh": "4 Si at 2.44 Å, 4 Rh at 2.97 Å and 4 La (2 at 3.25 and 2 at 3.28 Å)", "Cu": "2 Ge at 2.41 Å, 1 Si at 2.43 Å and 6 La (4 at 3.19 and 2 at 3.26 Å)", "Ge": "2 Cu at 2.41 Å, 1 Ge at 2.56 Å and 6 La (2 at 3.18 and 4 at 3.23 Å)", "Si": "1 Cu at 2.43 Å, 4 Rh at 2.44 Å and 4 La at 3.22 Å [1 more La at 3.75 Å]"}, "shortest_distances_of_other_pairs_Å": {"Si–Si": 3.88}, "lowest_mixture_of_other_formulas": [{"formula": "LaCuGe", "space_group": "P6_3/mmc", "share_of_atoms": 0.545, "formation_energy_eV_per_atom": -0.743, "structure_is_by_analogy": true}, {"formula": "LaRh2Si2", "space_group": "I4/mmm", "share_of_atoms": 0.455, "formation_energy_eV_per_atom": -1.129, "structure_is_from": "the Materials Project"}], "energy_above_that_mixture_meV_per_atom": 15}, "structure": {"cell": {"a": 4.214, "b": 4.184, "c": 24.658}, "sites": [["La", "2a", 0, 0, 0], ["La", "4j", 0.5, 0, 0.3515], ["Rh", "4i", 0, 0, 0.2493], ["Cu", "4j", 0.5, 0, 0.1008], ["Ge", "4i", 0, 0, 0.4481], ["Si", "4j", 0.5, 0, 0.1995]], "relaxed_in": "r²SCAN", "before_relaxation": {"source": "a calculated one from the Open Quantum Materials Database", "space_group": "Immm", "cell": {"a": 4.205, "b": 4.216, "c": 24.837}, "sites": [["La", "2a", 0, 0, 0], ["La", "4j", 0.5, 0, 0.3514], ["Rh", "4i", 0, 0, 0.2494], ["Cu", "4j", 0.5, 0, 0.1006], ["Ge", "4i", 0, 0, 0.4483], ["Si", "4j", 0.5, 0, 0.199]]}}, "notes_on_the_results": {"notes": ["The formation energy is relative to double hcp La, fcc Rh, fcc Cu, diamond Ge and diamond Si.", "No lower state came from starting with parallel or opposed spins."]}, "run_times": {"relaxation_and_ground_state": ["The learned potential PET-MAD, first guess at the structure, which DFT may not use (11 atoms): 21 s on 4 vCPUs (AMD EPYC).", "r²SCAN single point, 8 runs (11 atoms): from 8 s (200 k-points, light settings) to 31 s (400 k-points) on 4 vCPUs (AMD EPYC), summing to 2.3 min.", "r²SCAN single point, 4 runs (22 atoms, spin-polarised, light settings): from 17 s (72 k-points) to 21 s (100 k-points) on 16 vCPUs (AMD EPYC), summing to 77 s.", "r²SCAN relaxation (11 atoms, 200 k-points, 6 steps): 14 s on 16 vCPUs (AMD EPYC).", "r²SCAN single point with band energies (11 atoms, 200 k-points, bands at 174 k-points): 14 s on 16 vCPUs (AMD EPYC).", "Together these used 39 vCPU-minutes."]}}